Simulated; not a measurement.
{"series": "Core levels after a step on hydroxylated monoclinic HfO₂(-111), with 2.3 terminal OH and 2.3 bridging OH per nm²: Hf(MeCp)₂Me(OMe) binds at O–H and loses L as HL", "what_changes": "which ligand L reacts", "about": "These values are gathered from the members' own records, and the series may have further members that aren't given here. A pair of members is compared in the methods that have both. The methods disagree on it if two put it in opposite orders, each by more than any stated margin, and it's otherwise too close to tell if one is within that margin. Signs are counted likewise. A percentage is null where the mean size is within the margin. Agreement between methods doesn't show that they're right.", "quantities": [{"quantity": "Hf 4f7/2 binding energy from the clean face's vacuum level, in eV", "methods_and_checks": ["Plane-wave PAW DFT in VASP 6.6.1, as the difference of total energies with and without a core hole, corrected on a surface for the hole's periodic images. Each functional takes the same structure, which r²SCAN+rVV10 in our DFT code relaxed, mostly from a learned potential's proposal. Each element's binding energies are tied to one measured line, so the functionals' agreement on their size shows little, and it's their changes between members that test them. The runs have a frozen core, and on our test molecules r²SCAN's 2p shifts of Al, Si, P and S were on average 6 to 7% larger than all-electron PySCF's, by up to 0.6 eV, and some metals' were off by as large a share or more. A small shift whose initial- and final-state parts nearly cancel can be off by a larger one. A member with unlike atoms of an element gives the sort that its note names. Unless the quantity names an element, that atom can be of another element from one member to the next, as the one that binds comes first. Outside metals each face has its own zero, its vacuum level, so a change of binding energy between faces includes that of their potentials, and spectra wouldn't show it as it stands. Members can differ in their site and coverage, and their own records have the known errors."], "members": [{"member": "Me", "note": "4f7/2 of Hf in C13H17HfO, bonded to O and 10 C, and to O of the surface; its sort is unchecked against measurements", "r²SCAN": 21.42, "HSE06": 21.33, "PBEsol": 21.12}, {"member": "MeCp", "note": "4f7/2 of Hf in C8H13HfO, bonded to O and 6 C, and to 2 O of the surface; its sort is unchecked against measurements", "r²SCAN": 21.01, "HSE06": 20.94, "PBEsol": 20.72}, {"member": "OMe", "note": "4f7/2 of Hf in C13H17Hf, bonded to 11 C, and to O of the surface; its sort is unchecked against measurements", "r²SCAN": 20.58, "HSE06": 20.45, "PBEsol": 20.32}], "agreement": {"margin": 0.1, "all methods": {"on_each_member's_sign": {"agree": 3, "disagree": 0}, "on_each_pair's_order": {"agree": 3, "disagree": 0}}, "HSE06 against r²SCAN": {"on_each_member's_sign": {"agree": 3, "disagree": 0}, "on_each_pair's_order": {"agree": 3, "disagree": 0}, "mean_difference": -0.0967, "mean_absolute_difference_as_percent_of_the_mean_size": 0.5, "mean_absolute_difference_in_changes_between_members_as_percent_of_their_mean_size": 7.1}, "PBEsol against r²SCAN": {"on_each_member's_sign": {"agree": 3, "disagree": 0}, "on_each_pair's_order": {"agree": 3, "disagree": 0}, "mean_difference": -0.283, "mean_absolute_difference_as_percent_of_the_mean_size": 1.3, "mean_absolute_difference_in_changes_between_members_as_percent_of_their_mean_size": 4.8}}}, {"quantity": "O 1s binding energy from the clean face's vacuum level, in eV", "methods_and_checks": ["Plane-wave PAW DFT in VASP 6.6.1, as the difference of total energies with and without a core hole, corrected on a surface for the hole's periodic images. Each functional takes the same structure, which r²SCAN+rVV10 in our DFT code relaxed, mostly from a learned potential's proposal. Each element's binding energies are tied to one measured line, so the functionals' agreement on their size shows little, and it's their changes between members that test them. The runs have a frozen core, and on our test molecules r²SCAN's 2p shifts of Al, Si, P and S were on average 6 to 7% larger than all-electron PySCF's, by up to 0.6 eV, and some metals' were off by as large a share or more. A small shift whose initial- and final-state parts nearly cancel can be off by a larger one. A member with unlike atoms of an element gives the sort that its note names. Unless the quantity names an element, that atom can be of another element from one member to the next, as the one that binds comes first. Outside metals each face has its own zero, its vacuum level, so a change of binding energy between faces includes that of their potentials, and spectra wouldn't show it as it stands. Members can differ in their site and coverage, and their own records have the known errors."], "members": [{"member": "Me", "note": "1s of O in C13H17HfO, bonded to C and Hf, and to Hf of the surface; its sort is unchecked against measurements", "r²SCAN": 536.89, "HSE06": 536.87, "PBEsol": 536.97}, {"member": "MeCp", "note": "1s of O in C8H13HfO, bonded to C and Hf, and to Hf of the surface; its sort is unchecked against measurements", "r²SCAN": 536.94, "HSE06": 536.94, "PBEsol": 537.04}], "agreement": {"margin": 0.1, "all methods": {"on_each_member's_sign": {"agree": 2, "disagree": 0}, "on_each_pair's_order": {"agree": 0, "disagree": 0, "too_close_to_tell": 1}}, "HSE06 against r²SCAN": {"on_each_member's_sign": {"agree": 2, "disagree": 0}, "on_each_pair's_order": {"agree": 0, "disagree": 0, "too_close_to_tell": 1}, "mean_difference": -0.01, "mean_absolute_difference_as_percent_of_the_mean_size": 0.0, "mean_absolute_difference_in_changes_between_members_as_percent_of_their_mean_size": null}, "PBEsol against r²SCAN": {"on_each_member's_sign": {"agree": 2, "disagree": 0}, "on_each_pair's_order": {"agree": 0, "disagree": 0, "too_close_to_tell": 1}, "mean_difference": 0.09, "mean_absolute_difference_as_percent_of_the_mean_size": 0.0, "mean_absolute_difference_in_changes_between_members_as_percent_of_their_mean_size": null}}}, {"quantity": "C 1s binding energy from the clean face's vacuum level, in eV", "methods_and_checks": ["Plane-wave PAW DFT in VASP 6.6.1, as the difference of total energies with and without a core hole, corrected on a surface for the hole's periodic images. Each functional takes the same structure, which r²SCAN+rVV10 in our DFT code relaxed, mostly from a learned potential's proposal. Each element's binding energies are tied to one measured line, so the functionals' agreement on their size shows little, and it's their changes between members that test them. The runs have a frozen core, and on our test molecules r²SCAN's 2p shifts of Al, Si, P and S were on average 6 to 7% larger than all-electron PySCF's, by up to 0.6 eV, and some metals' were off by as large a share or more. A small shift whose initial- and final-state parts nearly cancel can be off by a larger one. A member with unlike atoms of an element gives the sort that its note names. Unless the quantity names an element, that atom can be of another element from one member to the next, as the one that binds comes first. Outside metals each face has its own zero, its vacuum level, so a change of binding energy between faces includes that of their potentials, and spectra wouldn't show it as it stands. Members can differ in their site and coverage, and their own records have the known errors."], "members": [{"member": "Me", "note": "1s of C in C13H17HfO, bonded to 3 H and O; its sort is unchecked against measurements", "r²SCAN": 291.31, "HSE06": 291.34, "PBEsol": 291.19}, {"member": "MeCp", "note": "1s of C in C8H13HfO, bonded to 3 H and Hf, and to Hf of the surface; its sort is unchecked against measurements", "r²SCAN": 288.36, "HSE06": 288.44, "PBEsol": 288.43}, {"member": "OMe", "note": "1s of C in C13H17Hf, bonded to 3 H and Hf; its sort is unchecked against measurements", "r²SCAN": 288.07, "HSE06": 288.11, "PBEsol": 288.13}], "agreement": {"margin": 0.1, "all methods": {"on_each_member's_sign": {"agree": 3, "disagree": 0}, "on_each_pair's_order": {"agree": 3, "disagree": 0}}, "HSE06 against r²SCAN": {"on_each_member's_sign": {"agree": 3, "disagree": 0}, "on_each_pair's_order": {"agree": 3, "disagree": 0}, "mean_difference": 0.05, "mean_absolute_difference_as_percent_of_the_mean_size": 0.0, "mean_absolute_difference_in_changes_between_members_as_percent_of_their_mean_size": 1.5}, "PBEsol against r²SCAN": {"on_each_member's_sign": {"agree": 3, "disagree": 0}, "on_each_pair's_order": {"agree": 3, "disagree": 0}, "mean_difference": 0.00333, "mean_absolute_difference_as_percent_of_the_mean_size": 0.0, "mean_absolute_difference_in_changes_between_members_as_percent_of_their_mean_size": 5.9}}}, {"quantity": "shift from the substrate's own line, of a surface atom that the species has changed, in eV", "methods_and_checks": ["Plane-wave PAW DFT in VASP 6.6.1, as the difference of total energies with and without a core hole, corrected on a surface for the hole's periodic images. Each functional takes the same structure, which r²SCAN+rVV10 in our DFT code relaxed, mostly from a learned potential's proposal. Each element's binding energies are tied to one measured line, so the functionals' agreement on their size shows little, and it's their changes between members that test them. The runs have a frozen core, and on our test molecules r²SCAN's 2p shifts of Al, Si, P and S were on average 6 to 7% larger than all-electron PySCF's, by up to 0.6 eV, and some metals' were off by as large a share or more. A small shift whose initial- and final-state parts nearly cancel can be off by a larger one. A member with unlike atoms of an element gives the sort that its note names. Unless the quantity names an element, that atom can be of another element from one member to the next, as the one that binds comes first. Outside metals each face has its own zero, its vacuum level, so a change of binding energy between faces includes that of their potentials, and spectra wouldn't show it as it stands. Members can differ in their site and coverage, and their own records have the known errors."], "members": [{"member": "Me", "note": "4f7/2 of surface Hf bonded to 6 O, and to O of the species; its sort is unchecked against measurements", "r²SCAN": 0.18, "HSE06": 0.2, "PBEsol": 0.16}, {"member": "MeCp", "note": "4f7/2 of surface Hf bonded to 6 O, and to O of the species; its sort is unchecked against measurements", "r²SCAN": 0.15, "HSE06": 0.17, "PBEsol": 0.14}, {"member": "OMe", "note": "1s of surface O bonded to Hf, and to Hf of the species; its sort is unchecked against measurements", "r²SCAN": -0.65, "HSE06": -0.73, "PBEsol": -0.63}], "agreement": {"margin": 0.1, "all methods": {"on_each_member's_sign": {"agree": 3, "disagree": 0}, "on_each_pair's_order": {"agree": 2, "disagree": 0, "too_close_to_tell": 1}}, "HSE06 against r²SCAN": {"on_each_member's_sign": {"agree": 3, "disagree": 0}, "on_each_pair's_order": {"agree": 2, "disagree": 0, "too_close_to_tell": 1}, "mean_difference": -0.0133, "mean_absolute_difference_as_percent_of_the_mean_size": 12.2, "mean_absolute_difference_in_changes_between_members_as_percent_of_their_mean_size": 12.0}, "PBEsol against r²SCAN": {"on_each_member's_sign": {"agree": 3, "disagree": 0}, "on_each_pair's_order": {"agree": 2, "disagree": 0, "too_close_to_tell": 1}, "mean_difference": -0.00333, "mean_absolute_difference_as_percent_of_the_mean_size": 5.1, "mean_absolute_difference_in_changes_between_members_as_percent_of_their_mean_size": 4.8}}}]}